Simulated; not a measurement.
{"material": "amorphous Y₀.₈Ga₀.₂O₁.₅ on 4H-SiC", "family": "amorphous insulators on GaN and silicon carbide", "design": {"channel": "4H-SiC", "host": "Y", "guest": "Ga", "share": 0.2, "nitrogen": 0}, "what": "one periodic stack of amorphous Y₀.₈Ga₀.₂O₁.₅ and 4H-SiC(0001), with two interfaces", "formula": "Ga8Y32C120H24O72Si120", "method": "Quenched from the melt with the learned potential PET-MAD, and partly relaxed in r²SCAN with the channel's inner planes held. The barriers use this stack's line-up, HSE06 edges for the channel, and dielectric-dependent PBE0 edges for the vibrating glass. The channel is two mirrored halves, whose backs are capped with hydrogen and face each other across a gap.", "check_against_measurements": {"summary": "Barriers for holes were compared with 18 photoemission values from three groups, mostly of simple oxides on GaN. A change of insulator within one group's values was 0.63 eV off, against 1.03 eV for predicting no change, but among the metal oxides alone it was hardly better than predicting no change. Barriers for electrons failed the same check (1.6 eV off, no better than no change), and oxynitrides, the interface's own dipole and the other properties are unchecked.", "properties": {"barrier for holes": {"bar": "missed, with an error in a change of 0.63 eV, where 0.5 was allowed and predicting no change gives 1.03", "least_change_taken_as_resolved": "0.65 eV"}}, "failed": {"barrier for electrons": "an error in a change of 1.63 eV, against a bar of 0.50 and 1.60 for predicting no change"}}, "known_limit": "Against 12 measured cases on GaN and SiC, ten of this method's conduction edges were within about 0.8 eV, as often high as low. MgO's was about 3 eV too low, and that of an oxide of Al and Ti 1.5 eV too high. So a change in the barrier for electrons between insulators was no better than predicting none.", "caveats": ["By our own rule, a cell is partly crystallised if its cations' strongest Bragg peak is over half a perfect crystal's. Glassy ones have 0.15 to 0.4 of it, and some lie between.", "The hybrid's gaps of these glasses can miss those of real films by about 2 eV either way. Silica's is 9.9 eV against a measured 8.9 (Afanas'ev and Stesmans, 2000), and MgO's barriers on GaN are 2.3 eV for holes and 0.1 for electrons, against a measured 1.2 and 2.8 (Supardan and colleagues, 2019)."], "quench_ps": 13.8, "partly_crystallised": false, "strongest_bragg_peak_of_the_cations": 0.382, "barriers_ev": {"electrons": 0.192, "holes": 2.206}, "r2scan_gap_at_one_k_point_ev": 2.715, "largest_force_left_ev_angstrom": 0.222, "structure_from_learned_potential": {"lattice_angstrom": [[9.228, 5.328, 0.0], [-9.228, 5.328, 0.0], [0.0, 0.0, 46.0]], "sites_fractional": [["Si", 0.003, 0.5026, 0.5971], ["Si", 0.1687, 0.8419, 0.5949], ["Si", 0.0018, 0.0037, 0.596], ["Si", 0.1668, 0.336, 0.5979], ["Si", 0.333, 0.6706, 0.5971], ["Si", 0.3378, 0.1727, 0.5945], ["Si", 0.5015, 0.5029, 0.5968], ["Si", 0.671, 0.8391, 0.5957], ["Si", 0.4985, 0.9987, 0.5941], ["Si", 0.6666, 0.3346, 0.5944], ["Si", 0.8358, 0.6708, 0.5977], ["Si", 0.8345, 0.1708, 0.5934], ["C", 0.1666, 0.6706, 0.5829], ["C", 0.3355, 0.0046, 0.5811], ["C", 0.1686, 0.1711, 0.5827], ["C", 0.3331, 0.5025, 0.5837], ["C", 0.5003, 0.8332, 0.5819], ["C", 0.5032, 0.3383, 0.5814], ["C", 0.6686, 0.6696, 0.583], ["C", 0.8367, 0.0046, 0.5816], ["C", 0.666, 0.1681, 0.5811], ["C", 0.8356, 0.5021, 0.5835], ["C", 0.9998, 0.8366, 0.5821], ["C", 0.0031, 0.3377, 0.5824], ["Si", 0.1665, 0.6671, 0.5414], ["Si", 0.3335, 0.0006, 0.5405], ["Si", 0.1667, 0.1677, 0.5413], ["Si", 0.3332, 0.5004, 0.5419], ["Si", 0.4997, 0.8325, 0.541], ["Si", 0.5006, 0.3344, 0.5407], ["Si", 0.6669, 0.667, 0.5417], ["Si", 0.834, 0.0004, 0.5408], ["Si", 0.6663, 0.1668, 0.5404], ["Si", 0.834, 0.5007, 0.5415], ["Si", 0.9994, 0.8337, 0.5412], ["Si", 0.0012, 0.3346, 0.5411], ["C", 0.1667, 0.5, 0.5274], ["C", 0.3333, 0.8333, 0.5274], ["C", 0.1667, 1.0, 0.5274], ["C", 0.3333, 0.3333, 0.5274], ["C", 0.5, 0.6667, 0.5274], ["C", 0.5, 0.1667, 0.5274], ["C", 0.6667, 0.5, 0.5274], ["C", 0.8333, 0.8333, 0.5274], ["C", 0.6667, 1.0, 0.5274], ["C", 0.8333, 0.3333, 0.5274], ["C", 0.0, 0.6667, 0.5274], ["C", 0.0, 0.1667, 0.5274], ["Si", 0.1667, 0.5, 0.4863], ["Si", 0.3333, 0.8333, 0.4863], ["Si", 0.1667, 1.0, 0.4863], ["Si", 0.3333, 0.3333, 0.4863], ["Si", 0.5, 0.6667, 0.4863], ["Si", 0.5, 0.1667, 0.4863], ["Si", 0.6667, 0.5, 0.4863], ["Si", 0.8333, 0.8333, 0.4863], ["Si", 0.6667, 1.0, 0.4863], ["Si", 0.8333, 0.3333, 0.4863], ["Si", 0.0, 0.6667, 0.4863], ["Si", 0.0, 0.1667, 0.4863], ["C", 0.1667, 0.6667, 0.4726], ["C", 0.3333, 0.0, 0.4726], ["C", 0.1667, 0.1667, 0.4726], ["C", 0.3333, 0.5, 0.4726], ["C", 0.5, 0.8333, 0.4726], ["C", 0.5, 0.3333, 0.4726], ["C", 0.6667, 0.6667, 0.4726], ["C", 0.8333, 0.0, 0.4726], ["C", 0.6667, 0.1667, 0.4726], ["C", 0.8333, 0.5, 0.4726], ["C", 0.0, 0.8333, 0.4726], ["C", 0.0, 0.3333, 0.4726], ["Si", 0.1667, 0.6667, 0.4315], ["Si", 0.3333, 0.0, 0.4315], ["Si", 0.1667, 0.1667, 0.4315], ["Si", 0.3333, 0.5, 0.4315], ["Si", 0.5, 0.8333, 0.4315], ["Si", 0.5, 0.3333, 0.4315], ["Si", 0.6667, 0.6667, 0.4315], ["Si", 0.8333, 0.0, 0.4315], ["Si", 0.6667, 0.1667, 0.4315], ["Si", 0.8333, 0.5, 0.4315], ["Si", 0.0, 0.8333, 0.4315], ["Si", 0.0, 0.3333, 0.4315], ["C", 1.0, 0.5, 0.418], ["C", 0.1667, 0.8333, 0.418], ["C", 0.0, 0.0, 0.418], ["C", 0.1667, 0.3333, 0.418], ["C", 0.3333, 0.6667, 0.418], ["C", 0.3333, 0.1667, 0.418], ["C", 0.5, 0.5, 0.418], ["C", 0.6667, 0.8333, 0.418], ["C", 0.5, 1.0, 0.418], ["C", 0.6667, 0.3333, 0.418], ["C", 0.8333, 0.6667, 0.418], ["C", 0.8333, 0.1667, 0.418], ["Si", 1.0, 0.5, 0.3768], ["Si", 0.1667, 0.8333, 0.3768], ["Si", 0.0, 0.0, 0.3768], ["Si", 0.1667, 0.3333, 0.3768], ["Si", 0.3333, 0.6667, 0.3768], ["Si", 0.3333, 0.1667, 0.3768], ["Si", 0.5, 0.5, 0.3768], ["Si", 0.6667, 0.8333, 0.3768], ["Si", 0.5, 1.0, 0.3768], ["Si", 0.6667, 0.3333, 0.3768], ["Si", 0.8333, 0.6667, 0.3768], ["Si", 0.8333, 0.1667, 0.3768], ["C", 0.1667, 0.6667, 0.3631], ["C", 0.3333, 0.0, 0.3631], ["C", 0.1667, 0.1667, 0.3631], ["C", 0.3333, 0.5, 0.3631], ["C", 0.5, 0.8333, 0.3631], ["C", 0.5, 0.3333, 0.3631], ["C", 0.6667, 0.6667, 0.3631], ["C", 0.8333, 0.0, 0.3631], ["C", 0.6667, 0.1667, 0.3631], ["C", 0.8333, 0.5, 0.3631], ["C", 0.0, 0.8333, 0.3631], ["C", 0.0, 0.3333, 0.3631], ["H", 0.1667, 0.6667, 0.3398], ["H", 0.3333, 0.0, 0.3398], ["H", 0.1667, 0.1667, 0.3398], ["H", 0.3333, 0.5, 0.3398], ["H", 0.5, 0.8333, 0.3398], ["H", 0.5, 0.3333, 0.3398], ["H", 0.6667, 0.6667, 0.3398], ["H", 0.8333, 0.0, 0.3398], ["H", 0.6667, 0.1667, 0.3398], ["H", 0.8333, 0.5, 0.3398], ["H", 0.0, 0.8333, 0.3398], ["H", 0.0, 0.3333, 0.3398], ["Si", 0.9963, 0.5005, 0.0], ["Si", 0.1628, 0.833, 0.0011], ["Si", 0.9982, 0.0001, 0.9984], ["Si", 0.1686, 0.3349, 0.0004], ["Si", 0.3312, 0.6682, 0.999], ["Si", 0.3323, 0.1687, 0.9987], ["Si", 0.4989, 0.5057, 0.9997], ["Si", 0.668, 0.8378, 0.9993], ["Si", 0.5023, 0.0024, 0.9997], ["Si", 0.663, 0.3317, 0.9999], ["Si", 0.8282, 0.6647, 0.0003], ["Si", 0.8391, 0.172, 0.9996], ["C", 0.1649, 0.667, 0.0135], ["C", 0.3339, 0.0019, 0.0128], ["C", 0.1656, 0.166, 0.013], ["C", 0.3324, 0.5034, 0.0136], ["C", 0.4991, 0.8345, 0.0128], ["C", 0.4977, 0.3356, 0.013], ["C", 0.6654, 0.6703, 0.0137], ["C", 0.8342, 0.0028, 0.0131], ["C", 0.6679, 0.167, 0.0131], ["C", 0.8299, 0.4989, 0.0138], ["C", 0.9968, 0.8332, 0.0133], ["C", 0.0024, 0.337, 0.0138], ["Si", 0.1664, 0.6664, 0.0547], ["Si", 0.3337, 0.0007, 0.0545], ["Si", 0.1664, 0.1663, 0.0544], ["Si", 0.3332, 0.5009, 0.0547], ["Si", 0.4999, 0.8335, 0.0544], ["Si", 0.4994, 0.3338, 0.0544], ["Si", 0.6664, 0.6674, 0.0547], ["Si", 0.8336, 0.0004, 0.0544], ["Si", 0.6669, 0.1664, 0.0545], ["Si", 0.8326, 0.4997, 0.0547], ["Si", 0.9993, 0.8334, 0.0546], ["Si", 0.0004, 0.3339, 0.0547], ["C", 0.1667, 0.5, 0.0683], ["C", 0.3333, 0.8333, 0.0683], ["C", 0.1667, 1.0, 0.0683], ["C", 0.3333, 0.3333, 0.0683], ["C", 0.5, 0.6667, 0.0683], ["C", 0.5, 0.1667, 0.0683], ["C", 0.6667, 0.5, 0.0683], ["C", 0.8333, 0.8333, 0.0683], ["C", 0.6667, 1.0, 0.0683], ["C", 0.8333, 0.3333, 0.0683], ["C", 0.0, 0.6667, 0.0683], ["C", 0.0, 0.1667, 0.0683], ["Si", 0.1667, 0.5, 0.1095], ["Si", 0.3333, 0.8333, 0.1095], ["Si", 0.1667, 1.0, 0.1095], ["Si", 0.3333, 0.3333, 0.1095], ["Si", 0.5, 0.6667, 0.1095], ["Si", 0.5, 0.1667, 0.1095], ["Si", 0.6667, 0.5, 0.1095], ["Si", 0.8333, 0.8333, 0.1095], ["Si", 0.6667, 1.0, 0.1095], ["Si", 0.8333, 0.3333, 0.1095], ["Si", 0.0, 0.6667, 0.1095], ["Si", 0.0, 0.1667, 0.1095], ["C", 0.1667, 0.6667, 0.1232], ["C", 0.3333, 0.0, 0.1232], ["C", 0.1667, 0.1667, 0.1232], ["C", 0.3333, 0.5, 0.1232], ["C", 0.5, 0.8333, 0.1232], ["C", 0.5, 0.3333, 0.1232], ["C", 0.6667, 0.6667, 0.1232], ["C", 0.8333, 0.0, 0.1232], ["C", 0.6667, 0.1667, 0.1232], ["C", 0.8333, 0.5, 0.1232], ["C", 0.0, 0.8333, 0.1232], ["C", 0.0, 0.3333, 0.1232], ["Si", 0.1667, 0.6667, 0.1642], ["Si", 0.3333, 0.0, 0.1642], ["Si", 0.1667, 0.1667, 0.1642], ["Si", 0.3333, 0.5, 0.1642], ["Si", 0.5, 0.8333, 0.1642], ["Si", 0.5, 0.3333, 0.1642], ["Si", 0.6667, 0.6667, 0.1642], ["Si", 0.8333, 0.0, 0.1642], ["Si", 0.6667, 0.1667, 0.1642], ["Si", 0.8333, 0.5, 0.1642], ["Si", 0.0, 0.8333, 0.1642], ["Si", 0.0, 0.3333, 0.1642], ["C", 1.0, 0.5, 0.1778], ["C", 0.1667, 0.8333, 0.1778], ["C", 0.0, 0.0, 0.1778], ["C", 0.1667, 0.3333, 0.1778], ["C", 0.3333, 0.6667, 0.1778], ["C", 0.3333, 0.1667, 0.1778], ["C", 0.5, 0.5, 0.1778], ["C", 0.6667, 0.8333, 0.1778], ["C", 0.5, 1.0, 0.1778], ["C", 0.6667, 0.3333, 0.1778], ["C", 0.8333, 0.6667, 0.1778], ["C", 0.8333, 0.1667, 0.1778], ["Si", 1.0, 0.5, 0.2189], ["Si", 0.1667, 0.8333, 0.2189], ["Si", 0.0, 0.0, 0.2189], ["Si", 0.1667, 0.3333, 0.2189], ["Si", 0.3333, 0.6667, 0.2189], ["Si", 0.3333, 0.1667, 0.2189], ["Si", 0.5, 0.5, 0.2189], ["Si", 0.6667, 0.8333, 0.2189], ["Si", 0.5, 1.0, 0.2189], ["Si", 0.6667, 0.3333, 0.2189], ["Si", 0.8333, 0.6667, 0.2189], ["Si", 0.8333, 0.1667, 0.2189], ["C", 0.1667, 0.6667, 0.2327], ["C", 0.3333, 0.0, 0.2327], ["C", 0.1667, 0.1667, 0.2327], ["C", 0.3333, 0.5, 0.2327], ["C", 0.5, 0.8333, 0.2327], ["C", 0.5, 0.3333, 0.2327], ["C", 0.6667, 0.6667, 0.2327], ["C", 0.8333, 0.0, 0.2327], ["C", 0.6667, 0.1667, 0.2327], ["C", 0.8333, 0.5, 0.2327], ["C", 0.0, 0.8333, 0.2327], ["C", 0.0, 0.3333, 0.2327], ["H", 0.1667, 0.6667, 0.2559], ["H", 0.3333, 0.0, 0.2559], ["H", 0.1667, 0.1667, 0.2559], ["H", 0.3333, 0.5, 0.2559], ["H", 0.5, 0.8333, 0.2559], ["H", 0.5, 0.3333, 0.2559], ["H", 0.6667, 0.6667, 0.2559], ["H", 0.8333, 0.0, 0.2559], ["H", 0.6667, 0.1667, 0.2559], ["H", 0.8333, 0.5, 0.2559], ["H", 0.0, 0.8333, 0.2559], ["H", 0.0, 0.3333, 0.2559], ["O", 0.327, 0.6774, 0.9627], ["O", 0.5666, 0.1546, 0.7492], ["Y", 0.1622, 0.6162, 0.8696], ["Ga", 0.748, 0.8905, 0.7246], ["O", 0.9144, 0.5344, 0.7363], ["O", 0.9413, 0.7972, 0.7809], ["Y", 0.3365, 0.7008, 0.7262], ["Y", 0.0262, 0.7806, 0.7377], ["Y", 0.9679, 0.698, 0.8182], ["Y", 0.8821, 0.0673, 0.6639], ["Ga", 0.3259, 0.8339, 0.9474], ["O", 0.1797, 0.3388, 0.9648], ["Y", 0.3509, 0.0477, 0.7785], ["O", 0.1551, 0.0494, 0.7538], ["O", 0.2123, 0.5487, 0.7649], ["O", 0.6718, 0.8461, 0.9634], ["O", 0.6544, 0.3186, 0.9647], ["O", 0.2319, 0.4388, 0.9039], ["O", 0.9842, 0.4958, 0.9644], ["O", 0.6979, 0.8508, 0.9012], ["O", 0.9311, 0.1799, 0.901], ["Y", 0.3428, 0.3548, 0.9326], ["O", 0.9764, 0.4882, 0.9027], ["O", 0.1225, 0.2612, 0.7952], ["Ga", 0.075, 0.4045, 0.6597], ["Ga", 0.0844, 0.1355, 0.729], ["Y", 0.5151, 0.8079, 0.6628], ["O", 0.9976, 0.9933, 0.963], ["O", 0.5809, 0.8589, 0.7443], ["O", 0.5039, 0.998, 0.6297], ["O", 0.8, 0.7252, 0.8454], ["O", 0.3497, 0.1847, 0.63], ["O", 0.494, 0.5198, 0.9644], ["Y", 0.1822, 0.0305, 0.6614], ["Y", 0.7386, 0.0328, 0.9298], ["Y", 0.3398, 0.3944, 0.7768], ["O", 0.736, 0.8649, 0.6851], ["O", 0.3276, 0.6796, 0.6327], ["O", 0.3512, 0.8429, 0.6873], ["Y", 0.4653, 0.056, 0.7084], ["Y", 0.0916, 0.9283, 0.9302], ["Ga", 0.8628, 0.6492, 0.8748], ["O", 0.3297, 0.28, 0.8501], ["O", 0.502, 0.4899, 0.6321], ["O", 0.5424, 0.4827, 0.748], ["O", 0.3115, 0.9226, 0.9148], ["O", 0.0656, 0.7575, 0.8651], ["O", 0.8444, 0.6728, 0.6327], ["Y", 0.0254, 0.0254, 0.7981], ["Y", 0.0375, 0.4006, 0.8019], ["O", 0.8271, 0.1798, 0.6292], ["O", 0.57, 0.4221, 0.9173], ["Y", 0.2395, 0.0328, 0.8587], ["O", 0.454, 0.6362, 0.6967], ["O", 0.6898, 0.2018, 0.9127], ["O", 0.8579, 0.1846, 0.9642], ["O", 0.0069, 0.0121, 0.6317], ["Y", 0.6649, 0.6809, 0.9333], ["Y", 0.6967, 0.3936, 0.7604], ["O", 0.165, 0.8327, 0.9651], ["Y", 0.5483, 0.3616, 0.8357], ["O", 0.3861, 0.7936, 0.8498], ["O", 0.8013, 0.7537, 0.7311], ["O", 0.4561, 0.2768, 0.7921], ["Y", 0.8209, 0.286, 0.8737], ["Y", 0.355, 0.7227, 0.8024], ["Y", 0.7943, 0.6902, 0.6769], ["O", 0.1535, 0.3304, 0.634], ["O", 0.1292, 0.6234, 0.8187], ["O", 0.0223, 0.0421, 0.8486], ["Y", 0.696, 0.698, 0.7795], ["Y", 0.81, 0.4848, 0.9346], ["O", 0.6249, 0.4667, 0.682], ["O", 0.3975, 0.1973, 0.6853], ["O", 0.4998, 0.9988, 0.9626], ["O", 0.1854, 0.9541, 0.8136], ["Y", 0.0046, 0.389, 0.7282], ["O", 0.6428, 0.0709, 0.6811], ["O", 0.3339, 0.1705, 0.9627], ["O", 0.0605, 0.0819, 0.691], ["O", 0.47, 0.6036, 0.7993], ["O", 0.7397, 0.5246, 0.7988], ["O", 0.774, 0.4606, 0.8595], ["O", 0.8517, 0.2984, 0.7733], ["O", 0.037, 0.7964, 0.6875], ["Y", 0.1365, 0.2602, 0.8711], ["O", 0.7796, 0.9281, 0.7999], ["O", 0.6536, 0.316, 0.6316], ["O", 0.8735, 0.7094, 0.9121], ["O", 0.178, 0.8655, 0.63], ["Ga", 0.5095, 0.3408, 0.652], ["O", 0.9428, 0.2764, 0.6852], ["Y", 0.1501, 0.7057, 0.6622], ["Y", 0.7015, 0.0568, 0.774], ["Ga", 0.5162, 0.9881, 0.8418], ["O", 0.6842, 0.857, 0.6306], ["O", 0.0146, 0.5039, 0.6335], ["Y", 0.4351, 0.4328, 0.7069], ["O", 0.1488, 0.5416, 0.6922], ["O", 0.2197, 0.131, 0.9042], ["O", 0.4918, 0.9647, 0.8001], ["O", 0.2814, 0.8687, 0.7441], ["O", 0.8141, 0.653, 0.9649], ["O", 0.7115, 0.0747, 0.8481], ["O", 0.4786, 0.1329, 0.8519], ["Ga", 0.6587, 0.1565, 0.6465], ["Y", 0.4913, 0.1681, 0.9296], ["O", 0.0399, 0.3829, 0.8501], ["Y", 0.0394, 0.3662, 0.9341], ["Y", 0.7895, 0.9188, 0.8567], ["O", 0.2138, 0.333, 0.7309], ["O", 0.887, 0.0783, 0.7393]]}, "structure_after_r2scan": {"lattice_angstrom": [[9.228, 5.328, 0.0], [-9.228, 5.328, 0.0], [0.0, 0.0, 46.0]], "sites_fractional": [["Si", 0.0029, 0.4999, 0.5976], ["Si", 0.1673, 0.8374, 0.5957], ["Si", 0.0011, 0.002, 0.5964], ["Si", 0.1673, 0.3347, 0.5973], ["Si", 0.3332, 0.6684, 0.5955], ["Si", 0.3364, 0.1716, 0.5956], ["Si", 0.5017, 0.5065, 0.5949], ["Si", 0.6694, 0.8393, 0.5959], ["Si", 0.4972, 0.9992, 0.5949], ["Si", 0.6697, 0.3323, 0.5939], ["Si", 0.8333, 0.6682, 0.5982], ["Si", 0.8344, 0.1682, 0.5943], ["C", 0.1659, 0.6683, 0.5828], ["C", 0.3331, 0.0034, 0.5819], ["C", 0.1685, 0.1692, 0.583], ["C", 0.3328, 0.5008, 0.5824], ["C", 0.5, 0.8342, 0.5819], ["C", 0.5035, 0.3377, 0.5823], ["C", 0.6691, 0.6709, 0.5826], ["C", 0.8362, 0.0031, 0.5819], ["C", 0.6667, 0.1659, 0.5811], ["C", 0.8364, 0.5017, 0.5837], ["C", 0.999, 0.8341, 0.5829], ["C", 0.002, 0.3354, 0.5826], ["Si", 0.166, 0.6666, 0.5414], ["Si", 0.3329, 0.0005, 0.541], ["Si", 0.1668, 0.167, 0.5415], ["Si", 0.3329, 0.4999, 0.5412], ["Si", 0.4999, 0.8332, 0.541], ["Si", 0.5004, 0.3341, 0.5409], ["Si", 0.6674, 0.6677, 0.5414], ["Si", 0.8339, 0.0002, 0.541], ["Si", 0.6666, 0.1662, 0.5405], ["Si", 0.8346, 0.5008, 0.5416], ["Si", 0.9993, 0.8332, 0.5416], ["Si", 0.0007, 0.334, 0.5413], ["C", 0.1667, 0.5, 0.5274], ["C", 0.3333, 0.8333, 0.5274], ["C", 0.1667, 1.0, 0.5274], ["C", 0.3333, 0.3333, 0.5274], ["C", 0.5, 0.6667, 0.5274], ["C", 0.5, 0.1667, 0.5274], ["C", 0.6667, 0.5, 0.5274], ["C", 0.8333, 0.8333, 0.5274], ["C", 0.6667, 1.0, 0.5274], ["C", 0.8333, 0.3333, 0.5274], ["C", 0.0, 0.6667, 0.5274], ["C", 0.0, 0.1667, 0.5274], ["Si", 0.1667, 0.5, 0.4863], ["Si", 0.3333, 0.8333, 0.4863], ["Si", 0.1667, 1.0, 0.4863], ["Si", 0.3333, 0.3333, 0.4863], ["Si", 0.5, 0.6667, 0.4863], ["Si", 0.5, 0.1667, 0.4863], ["Si", 0.6667, 0.5, 0.4863], ["Si", 0.8333, 0.8333, 0.4863], ["Si", 0.6667, 1.0, 0.4863], ["Si", 0.8333, 0.3333, 0.4863], ["Si", 0.0, 0.6667, 0.4863], ["Si", 0.0, 0.1667, 0.4863], ["C", 0.1667, 0.6667, 0.4726], ["C", 0.3333, 0.0, 0.4726], ["C", 0.1667, 0.1667, 0.4726], ["C", 0.3333, 0.5, 0.4726], ["C", 0.5, 0.8333, 0.4726], ["C", 0.5, 0.3333, 0.4726], ["C", 0.6667, 0.6667, 0.4726], ["C", 0.8333, 0.0, 0.4726], ["C", 0.6667, 0.1667, 0.4726], ["C", 0.8333, 0.5, 0.4726], ["C", 0.0, 0.8333, 0.4726], ["C", 0.0, 0.3333, 0.4726], ["Si", 0.1667, 0.6667, 0.4315], ["Si", 0.3333, 0.0, 0.4315], ["Si", 0.1667, 0.1667, 0.4315], ["Si", 0.3333, 0.5, 0.4315], ["Si", 0.5, 0.8333, 0.4315], ["Si", 0.5, 0.3333, 0.4315], ["Si", 0.6667, 0.6667, 0.4315], ["Si", 0.8333, 0.0, 0.4315], ["Si", 0.6667, 0.1667, 0.4315], ["Si", 0.8333, 0.5, 0.4315], ["Si", 0.0, 0.8333, 0.4315], ["Si", 0.0, 0.3333, 0.4315], ["C", 1.0, 0.5, 0.418], ["C", 0.1667, 0.8333, 0.418], ["C", 0.0, 0.0, 0.418], ["C", 0.1667, 0.3333, 0.418], ["C", 0.3333, 0.6667, 0.418], ["C", 0.3333, 0.1667, 0.418], ["C", 0.5, 0.5, 0.418], ["C", 0.6667, 0.8333, 0.418], ["C", 0.5, 1.0, 0.418], ["C", 0.6667, 0.3333, 0.418], ["C", 0.8333, 0.6667, 0.418], ["C", 0.8333, 0.1667, 0.418], ["Si", 1.0, 0.5, 0.3768], ["Si", 0.1667, 0.8333, 0.3768], ["Si", 0.0, 0.0, 0.3768], ["Si", 0.1667, 0.3333, 0.3768], ["Si", 0.3333, 0.6667, 0.3768], ["Si", 0.3333, 0.1667, 0.3768], ["Si", 0.5, 0.5, 0.3768], ["Si", 0.6667, 0.8333, 0.3768], ["Si", 0.5, 1.0, 0.3768], ["Si", 0.6667, 0.3333, 0.3768], ["Si", 0.8333, 0.6667, 0.3768], ["Si", 0.8333, 0.1667, 0.3768], ["C", 0.1667, 0.6667, 0.3631], ["C", 0.3333, 0.0, 0.3631], ["C", 0.1667, 0.1667, 0.3631], ["C", 0.3333, 0.5, 0.3631], ["C", 0.5, 0.8333, 0.3631], ["C", 0.5, 0.3333, 0.3631], ["C", 0.6667, 0.6667, 0.3631], ["C", 0.8333, 0.0, 0.3631], ["C", 0.6667, 0.1667, 0.3631], ["C", 0.8333, 0.5, 0.3631], ["C", 0.0, 0.8333, 0.3631], ["C", 0.0, 0.3333, 0.3631], ["H", 0.1667, 0.6667, 0.3398], ["H", 0.3333, 0.0, 0.3398], ["H", 0.1667, 0.1667, 0.3398], ["H", 0.3333, 0.5, 0.3398], ["H", 0.5, 0.8333, 0.3398], ["H", 0.5, 0.3333, 0.3398], ["H", 0.6667, 0.6667, 0.3398], ["H", 0.8333, 0.0, 0.3398], ["H", 0.6667, 0.1667, 0.3398], ["H", 0.8333, 0.5, 0.3398], ["H", 0.0, 0.8333, 0.3398], ["H", 0.0, 0.3333, 0.3398], ["Si", 0.9969, 0.4966, 0.9999], ["Si", 0.1625, 0.8299, 0.0015], ["Si", 0.9971, 0.9969, 0.9987], ["Si", 0.1683, 0.3315, 0.0007], ["Si", 0.3306, 0.6648, 0.9991], ["Si", 0.3318, 0.165, 0.9991], ["Si", 0.4977, 0.5009, 0.9999], ["Si", 0.6663, 0.8318, 0.9994], ["Si", 0.5003, 0.9978, 0.0001], ["Si", 0.6625, 0.3275, 0.0], ["Si", 0.8289, 0.6613, 0.0002], ["Si", 0.8364, 0.1669, 0.9997], ["C", 0.1643, 0.6639, 0.0135], ["C", 0.3329, 0.9986, 0.0132], ["C", 0.165, 0.1629, 0.0132], ["C", 0.332, 0.5004, 0.0136], ["C", 0.4986, 0.8309, 0.013], ["C", 0.4977, 0.3324, 0.0131], ["C", 0.6652, 0.6658, 0.0136], ["C", 0.8325, 0.9985, 0.0131], ["C", 0.6665, 0.1633, 0.0133], ["C", 0.8302, 0.4956, 0.0136], ["C", 0.9964, 0.8304, 0.0134], ["C", 0.0013, 0.3327, 0.0137], ["Si", 0.1662, 0.6657, 0.0546], ["Si", 0.3335, 0.0002, 0.0545], ["Si", 0.1662, 0.1657, 0.0544], ["Si", 0.3331, 0.5005, 0.0546], ["Si", 0.4998, 0.8328, 0.0544], ["Si", 0.4994, 0.3333, 0.0543], ["Si", 0.6663, 0.6665, 0.0546], ["Si", 0.8333, 0.9997, 0.0543], ["Si", 0.6666, 0.1657, 0.0545], ["Si", 0.8326, 0.4991, 0.0546], ["Si", 0.999, 0.8329, 0.0546], ["Si", 0.0002, 0.3332, 0.0546], ["C", 0.1667, 0.5, 0.0683], ["C", 0.3333, 0.8333, 0.0683], ["C", 0.1667, 1.0, 0.0683], ["C", 0.3333, 0.3333, 0.0683], ["C", 0.5, 0.6667, 0.0683], ["C", 0.5, 0.1667, 0.0683], ["C", 0.6667, 0.5, 0.0683], ["C", 0.8333, 0.8333, 0.0683], ["C", 0.6667, 1.0, 0.0683], ["C", 0.8333, 0.3333, 0.0683], ["C", 0.0, 0.6667, 0.0683], ["C", 0.0, 0.1667, 0.0683], ["Si", 0.1667, 0.5, 0.1095], ["Si", 0.3333, 0.8333, 0.1095], ["Si", 0.1667, 1.0, 0.1095], ["Si", 0.3333, 0.3333, 0.1095], ["Si", 0.5, 0.6667, 0.1095], ["Si", 0.5, 0.1667, 0.1095], ["Si", 0.6667, 0.5, 0.1095], ["Si", 0.8333, 0.8333, 0.1095], ["Si", 0.6667, 1.0, 0.1095], ["Si", 0.8333, 0.3333, 0.1095], ["Si", 0.0, 0.6667, 0.1095], ["Si", 0.0, 0.1667, 0.1095], ["C", 0.1667, 0.6667, 0.1232], ["C", 0.3333, 0.0, 0.1232], ["C", 0.1667, 0.1667, 0.1232], ["C", 0.3333, 0.5, 0.1232], ["C", 0.5, 0.8333, 0.1232], ["C", 0.5, 0.3333, 0.1232], ["C", 0.6667, 0.6667, 0.1232], ["C", 0.8333, 0.0, 0.1232], ["C", 0.6667, 0.1667, 0.1232], ["C", 0.8333, 0.5, 0.1232], ["C", 0.0, 0.8333, 0.1232], ["C", 0.0, 0.3333, 0.1232], ["Si", 0.1667, 0.6667, 0.1642], ["Si", 0.3333, 0.0, 0.1642], ["Si", 0.1667, 0.1667, 0.1642], ["Si", 0.3333, 0.5, 0.1642], ["Si", 0.5, 0.8333, 0.1642], ["Si", 0.5, 0.3333, 0.1642], ["Si", 0.6667, 0.6667, 0.1642], ["Si", 0.8333, 0.0, 0.1642], ["Si", 0.6667, 0.1667, 0.1642], ["Si", 0.8333, 0.5, 0.1642], ["Si", 0.0, 0.8333, 0.1642], ["Si", 0.0, 0.3333, 0.1642], ["C", 1.0, 0.5, 0.1778], ["C", 0.1667, 0.8333, 0.1778], ["C", 0.0, 0.0, 0.1778], ["C", 0.1667, 0.3333, 0.1778], ["C", 0.3333, 0.6667, 0.1778], ["C", 0.3333, 0.1667, 0.1778], ["C", 0.5, 0.5, 0.1778], ["C", 0.6667, 0.8333, 0.1778], ["C", 0.5, 1.0, 0.1778], ["C", 0.6667, 0.3333, 0.1778], ["C", 0.8333, 0.6667, 0.1778], ["C", 0.8333, 0.1667, 0.1778], ["Si", 1.0, 0.5, 0.2189], ["Si", 0.1667, 0.8333, 0.2189], ["Si", 0.0, 0.0, 0.2189], ["Si", 0.1667, 0.3333, 0.2189], ["Si", 0.3333, 0.6667, 0.2189], ["Si", 0.3333, 0.1667, 0.2189], ["Si", 0.5, 0.5, 0.2189], ["Si", 0.6667, 0.8333, 0.2189], ["Si", 0.5, 1.0, 0.2189], ["Si", 0.6667, 0.3333, 0.2189], ["Si", 0.8333, 0.6667, 0.2189], ["Si", 0.8333, 0.1667, 0.2189], ["C", 0.1667, 0.6667, 0.2327], ["C", 0.3333, 0.0, 0.2327], ["C", 0.1667, 0.1667, 0.2327], ["C", 0.3333, 0.5, 0.2327], ["C", 0.5, 0.8333, 0.2327], ["C", 0.5, 0.3333, 0.2327], ["C", 0.6667, 0.6667, 0.2327], ["C", 0.8333, 0.0, 0.2327], ["C", 0.6667, 0.1667, 0.2327], ["C", 0.8333, 0.5, 0.2327], ["C", 0.0, 0.8333, 0.2327], ["C", 0.0, 0.3333, 0.2327], ["H", 0.1667, 0.6667, 0.2559], ["H", 0.3333, 0.0, 0.2559], ["H", 0.1667, 0.1667, 0.2559], ["H", 0.3333, 0.5, 0.2559], ["H", 0.5, 0.8333, 0.2559], ["H", 0.5, 0.3333, 0.2559], ["H", 0.6667, 0.6667, 0.2559], ["H", 0.8333, 0.0, 0.2559], ["H", 0.6667, 0.1667, 0.2559], ["H", 0.8333, 0.5, 0.2559], ["H", 0.0, 0.8333, 0.2559], ["H", 0.0, 0.3333, 0.2559], ["O", 0.3256, 0.6729, 0.9629], ["O", 0.5614, 0.0947, 0.7505], ["Y", 0.1643, 0.5682, 0.8706], ["Ga", 0.7423, 0.8292, 0.7253], ["O", 0.9143, 0.4842, 0.738], ["O", 0.939, 0.7464, 0.7813], ["Y", 0.3423, 0.6463, 0.7273], ["Y", 0.0314, 0.7303, 0.7387], ["Y", 0.9779, 0.6543, 0.8185], ["Y", 0.8513, 0.0215, 0.6644], ["Ga", 0.3231, 0.8282, 0.9475], ["O", 0.1807, 0.3336, 0.9651], ["Y", 0.3474, 0.9925, 0.7792], ["O", 0.1483, 0.9964, 0.7553], ["O", 0.2263, 0.4978, 0.7669], ["O", 0.6686, 0.8315, 0.9636], ["O", 0.6555, 0.3118, 0.9647], ["O", 0.2242, 0.4185, 0.9023], ["O", 0.9875, 0.488, 0.9642], ["O", 0.6976, 0.8286, 0.9013], ["O", 0.9302, 0.1561, 0.9026], ["Y", 0.3404, 0.3431, 0.9331], ["O", 0.9673, 0.4573, 0.9026], ["O", 0.1193, 0.2105, 0.7977], ["Ga", 0.0603, 0.3761, 0.6589], ["Ga", 0.0716, 0.0738, 0.7296], ["Y", 0.5019, 0.6967, 0.6612], ["O", 0.9946, 0.9886, 0.9631], ["O", 0.578, 0.7854, 0.7478], ["O", 0.4963, 0.0041, 0.6302], ["O", 0.8093, 0.6884, 0.8437], ["O", 0.3503, 0.1893, 0.6322], ["O", 0.4918, 0.5099, 0.9645], ["Y", 0.1734, 0.0076, 0.6623], ["Y", 0.7365, 0.0114, 0.9304], ["Y", 0.3349, 0.3384, 0.7785], ["O", 0.7176, 0.805, 0.6857], ["O", 0.3303, 0.6667, 0.6309], ["O", 0.387, 0.7898, 0.6878], ["Y", 0.462, 0.0026, 0.7086], ["Y", 0.0828, 0.9142, 0.9312], ["Ga", 0.8643, 0.6114, 0.8746], ["O", 0.3238, 0.2333, 0.8506], ["O", 0.503, 0.5063, 0.6312], ["O", 0.5396, 0.4232, 0.7492], ["O", 0.3053, 0.9139, 0.9146], ["O", 0.0656, 0.7086, 0.8649], ["O", 0.8287, 0.6628, 0.6335], ["Y", 0.0211, 0.9738, 0.7997], ["Y", 0.0372, 0.3531, 0.8019], ["O", 0.8268, 0.1711, 0.6304], ["O", 0.5658, 0.4056, 0.918], ["Y", 0.2387, 0.993, 0.8608], ["O", 0.4281, 0.5482, 0.6981], ["O", 0.6766, 0.1661, 0.9119], ["O", 0.8509, 0.1741, 0.9642], ["O", 0.0039, 0.0074, 0.6321], ["Y", 0.6632, 0.6629, 0.9336], ["Y", 0.6951, 0.3356, 0.7618], ["O", 0.1639, 0.828, 0.9654], ["Y", 0.542, 0.317, 0.8359], ["O", 0.3932, 0.7474, 0.8513], ["O", 0.8032, 0.6975, 0.7302], ["O", 0.4528, 0.2208, 0.7927], ["Y", 0.8138, 0.2481, 0.8739], ["Y", 0.3655, 0.6684, 0.8044], ["Y", 0.8082, 0.6489, 0.6799], ["O", 0.1629, 0.3329, 0.633], ["O", 0.139, 0.579, 0.8185], ["O", 0.0184, 0.9988, 0.8509], ["Y", 0.6958, 0.6413, 0.7813], ["Y", 0.8139, 0.4742, 0.9352], ["O", 0.6101, 0.4253, 0.6804], ["O", 0.3563, 0.1202, 0.6935], ["O", 0.4948, 0.9908, 0.9631], ["O", 0.1811, 0.906, 0.8152], ["Y", 0.0043, 0.3409, 0.7275], ["O", 0.6585, 0.0838, 0.6832], ["O", 0.3344, 0.1654, 0.9631], ["O", 0.0226, 0.0124, 0.6922], ["O", 0.4734, 0.538, 0.8033], ["O", 0.7427, 0.4697, 0.7996], ["O", 0.7602, 0.4188, 0.8615], ["O", 0.8512, 0.2429, 0.7731], ["O", 0.0481, 0.7579, 0.6888], ["Y", 0.1305, 0.2196, 0.872], ["O", 0.7748, 0.8748, 0.8017], ["O", 0.6597, 0.3137, 0.6307], ["O", 0.8708, 0.686, 0.9106], ["O", 0.1731, 0.847, 0.6313], ["Ga", 0.5205, 0.354, 0.6459], ["O", 0.9525, 0.2372, 0.6851], ["Y", 0.1798, 0.6923, 0.6625], ["Y", 0.6984, 0.0014, 0.7748], ["Ga", 0.515, 0.9432, 0.8424], ["O", 0.6745, 0.8523, 0.6312], ["O", 0.0148, 0.4963, 0.6343], ["Y", 0.4209, 0.3518, 0.7096], ["O", 0.1387, 0.5096, 0.6922], ["O", 0.2141, 0.1137, 0.9054], ["O", 0.4874, 0.9098, 0.8008], ["O", 0.2778, 0.8117, 0.7441], ["O", 0.8191, 0.6493, 0.9646], ["O", 0.7123, 0.0363, 0.8474], ["O", 0.4739, 0.0868, 0.8513], ["Ga", 0.6563, 0.1475, 0.6475], ["Y", 0.4912, 0.1583, 0.9302], ["O", 0.0317, 0.3403, 0.8502], ["Y", 0.0323, 0.3443, 0.9346], ["Y", 0.7835, 0.8733, 0.8564], ["O", 0.1964, 0.2719, 0.732], ["O", 0.8737, 0.0141, 0.7411]]}, "definitions": "The barrier for holes is the channel's valence edge less the insulator's, and that for electrons is the insulator's conduction edge less the channel's. By our own rule, the glass's valence edge passes over one filled level for every 20 anions, which in oxides usually puts it 0.2 to 0.7 eV under the highest, and with nitrogen can put it further. Its conduction edge passes over up to as many empty levels that are spread over fewer than ten atoms.", "run_times": ["r²SCAN and HSE06 on the channel's crystal (8 atoms): 8 s on 16 vCPUs (Intel Xeon).", "melt, quench and vibrations of the glass with PET-MAD, 6 runs (100 atoms): 1,269 to 1,953 s each on 4 vCPUs (AMD EPYC).", "r²SCAN relaxation of the glass in the DFT code, 6 runs (100 atoms): 99 to 642 s each on 16 vCPUs (AMD EPYC, Intel Xeon).", "levels of the glass in the DFT code, once with HSE06 and twice with dielectric-dependent PBE0, 6 runs (100 atoms): 203 to 307 s each on 16 vCPUs (AMD EPYC).", "melt and quench of the insulator on the channel with PET-MAD, 10 runs (280 atoms): 1,130 to 2,402 s each on 16 vCPUs (AMD EPYC).", "r²SCAN relaxation of the stack in the DFT code, 10 runs (376 atoms): 203 to 528 s each on 16 vCPUs (AMD EPYC, Intel Xeon)."]}